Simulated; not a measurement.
{"formula": "GeH4", "space_group": "P2_12_12_1", "property": "effective masses", "method": {"name": "r²SCAN+rVV10 without spin–orbit coupling or phonons, as the bare bands' conductivity masses, averaged over each edge's carriers at 300 K", "program": "The DFT code and BoltzTraP2 26.3.1"}, "notes": ["A carrier's mass is the harmonic mean over directions.", "The distance to the next band is the least at one k-point, among the states within 0.1 eV of the edge.", "The remaining notes are on the crystal's structure and ground state.", "In a crystal of molecules, the gap in r²SCAN+rVV10 was typically 35 to 45% narrower than by G₀W₀ in our tests."], "caution": "Some of these results are doubtful; see the notes after them.", "values": {"electron_mass_mₑ": 0.52, "electron_masses_by_direction_mₑ": {"along a": 0.42, "along b": 0.53, "along c": 0.65}, "electron_density_of_states_mass_mₑ": 0.51, "effective_density_of_conduction_states_at_300_K_per_cm3": 9.2e+18, "conduction_bottom_at": "Γ", "distance_to_the_next_conduction_band_eV": 0.69, "hole_mass_mₑ": 3.6, "hole_masses_by_direction_mₑ": {"along c": 2.0, "along b": 5.1, "along a": 7.0}, "hole_density_of_states_mass_mₑ": 8.6, "effective_density_of_valence_states_at_300_K_per_cm3": 6.3e+20, "valence_top_at": "Γ", "distance_to_the_next_valence_band_eV": 0.0}, "structure": {"cell": {"a": 4.51, "b": 7.151, "c": 7.958}, "sites": [["Ge", "4a", 0.1519, 0.0098, 0.3519], ["H", "4a", 0.0348, 0.5496, 0.3037], ["H", "4a", 0.0445, 0.4255, 0.0123], ["H", "4a", 0.1018, 0.1265, 0.8069], ["H", "4a", 0.2134, 0.8082, 0.9153]], "relaxed_in": "r²SCAN+rVV10", "starting_structure": "a measured one, of the deuterated compound, from the Crystallography Open Database"}, "ground_state": {"method": "r²SCAN+rVV10", "program": "dft", "energy_above_hull_meV_per_atom": 104, "magnetic_order": "none"}, "notes_on_the_results": {"notes": ["The remaining notes are on the crystal's structure and ground state.", "Its volume ends 6% smaller than in the measured structure from which it began. The calculation leaves out thermal and zero-point expansion."], "on_the_method": {"known_error": "We have no test on crystals of molecules or on bands as narrow as its holes', whose masses depend strongly on the functional, and whose real carriers often hop as small polarons."}}, "run_times": {"this_property": ["r²SCAN+rVV10 single point with band energies, 6 runs (20 atoms, 54 k-points): from 10 s (bands at 29 k-points) to 24 s (bands at 320 k-points) on 16 vCPUs, summing to 89 s.", "r²SCAN+rVV10 single point with band energies (20 atoms, 54 k-points, bands at 1 k-point): 6 s on 4 vCPUs (AMD EPYC).", "BoltzTraP2, band interpolation and Boltzmann transport (20 atoms, 12 bands, 582 irreducible k-points): 26 s on 4 vCPUs (AMD EPYC).", "Together these used 26 vCPU-minutes."]}}